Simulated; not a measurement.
{"formula": "PbTiO3", "space_group": "P4mm", "property": "piezoelectric response", "method": {"name": "r²SCAN, from the Berry phases and stresses of strained cells, the Born charges and the vibrations at Γ, at 0 K", "program": "dft", "known_error": "In our tests of r²SCAN on three crystals like wurtzite, d₃₃ was 2 to 20% from the measured one, and a soft crystal's coefficients, or those whose electrons' and atoms' parts largely cancel, can be much further off."}, "notes": ["The coefficients are the independent ones of one domain, in Voigt's notation, with x along a and y in the plane of a and b. e is for a held strain, and d for a free crystal.", "The values leave out spin–orbit coupling.", "The remaining notes are on the crystal's structure and ground state.", "The gap in r²SCAN is typically 20 to 30% too narrow, by our tests."], "caution": "The crystal's structure or ground state is in some doubt; see the notes after the results.", "structure": {"cell": {"a": 3.842, "c": 4.486}, "sites": [["Pb", "1a", 0, 0, 0], ["Ti", "1b", 0.5, 0.5, 0.4515], ["O", "1b", 0.5, 0.5, 0.8396], ["O", "2c", 0.5, 0, 0.3486]], "relaxed_in": "r²SCAN", "starting_structure": "a measured one from the Crystallography Open Database"}, "values": {"largest_longitudinal_e_C_per_m2": 3.67, "largest_longitudinal_d_pC_per_N": 105, "largest_shear_d_pC_per_N": 86.3, "size_of_hydrostatic_d_pC_per_N": 72.1, "largest_longitudinal_g_mV_m_per_N": 283, "largest_thickness_coupling_k2_percent": 50.2, "largest_shear_thickness_coupling_k2_percent": 29.4, "largest_clamped_film_e31f_C_per_m2": 2.62, "largest_harvesting_figure_GPa": 18.7, "e_C_per_m2": {"e15": 3.12, "e31": 1.54, "e33": 2.61}, "d_pC_per_N": {"d15": 61.0, "d31": -16.6, "d33": 105}, "elastic_constants_GPa": {"C11": 220, "C12": 101, "C13": 65.2, "C33": 45.3, "C44": 51.1, "C66": 103}}, "measured": ["Measured: C11 237 GPa (tetragonal).", "Measured: C11 235 GPa (perovskite, 300 K, Brillouin scattering).", "Measured: C11 235 GPa (single crystal, Brillouin scattering).", "Measured: C12 101 GPa (Brillouin scattering).", "Measured: C12 90 GPa (tetragonal).", "Measured: C13 77 GPa (single crystal, Brillouin scattering).", "Measured: C13 70 GPa (tetragonal).", "Measured: C33 70 GPa (single crystal, Brillouin scattering).", "Measured: C33 66 GPa (tetragonal).", "Measured: C44 71 GPa (single crystal, Brillouin scattering).", "Measured: C44 69 GPa (tetragonal).", "Measured: C66 97 GPa (single crystal, Brillouin scattering).", "Measured: C66 104 GPa (Brillouin scattering).", "Measured: piezoelectric coefficient d15 60 pC/N (tetragonal perovskite, single crystal, 298 K).", "Measured: piezoelectric coefficient d15 61 pC/N (tetragonal).", "Measured: piezoelectric coefficient d31 -25 pC/N (tetragonal perovskite, single crystal, 298 K).", "Measured: piezoelectric coefficient d31 -26 pC/N (single crystal).", "Measured: piezoelectric coefficient d33 117 pC/N (tetragonal perovskite, single crystal, 298 K).", "Measured: piezoelectric coefficient d33 51 pC/N (ceramic, 298 K).", "Measured: piezoelectric coefficient d33 58 pC/N (ceramic, poled, thickness mode).", "Measured: piezoelectric coefficient e15 3.9 C/m² (single crystal, Brillouin scattering).", "Measured: piezoelectric coefficient e15 4.4 C/m² (tetragonal).", "Measured: piezoelectric coefficient e31 -0.98 C/m² (tetragonal, single crystal, Brillouin scattering).", "Measured: piezoelectric coefficient e31 0.46 C/m² (tetragonal, poled ceramic with small amounts of dopants).", "Measured: piezoelectric coefficient e33 6.5 C/m² (tetragonal, poled ceramic with small amounts of dopants).", "Measured: piezoelectric coefficient e33 5 C/m² (tetragonal).", "Measured: piezoelectric coefficient e33 3.35 C/m² (tetragonal, single crystal, Brillouin scattering)."], "ground_state": {"method": "r²SCAN", "program": "dft", "energy_above_hull_meV_per_atom": 0, "magnetic_order": "none"}, "notes_on_the_results": {"notes": ["The longitudinal e is largest in size along any direction 45° from c, at +3.67 C/m². Of that, −0.07 comes from the electrons with the atoms held, and +3.74 from the atoms' shifts.", "A plate's most nearly longitudinal thickness vibration has a coupling k² of up to 50.2%, with the plate's normal along c. Along it, the static permittivity with the cell held is 16.8, and the stiffness against stretching is 45 GPa. A shear thickness vibration's k² is up to 29.4%, with the normal along any direction normal to c.", "In a film that its substrate holds in the plane, the transverse coefficient e₃₁,f, which is the charge on its faces for a stretch in the plane, is up to 2.62 C/m² in size, with the film's normal along (x, y, z) = (0.31, 0.31, 0.90). The harvesting figure e₃₁,f²/ε is up to 18.7 GPa, with the normal along (x, y, z) = (0.25, 0.25, 0.93), where the film's relative permittivity is 40.1.", "In size, the largest longitudinal d is 105 pC/N, along c. The largest voltage coefficient g of a plate with electrodes on its faces, which is d over the free crystal's permittivity, both along its normal, is 283 mV m/N, along c. The largest shear coefficient of any cut is 86.3 pC/N in size, with the field along any direction 45° from c, and the shear in a plane that contains the field. The hydrostatic coefficient, which is the polarisation that an equal pressure on all sides gives, is 72.1 pC/N in size. For a field along the polar axis, in whichever sense gives the larger result, the least of the three principal strain coefficients is −16.6 pC/N.", "The remaining notes are on the crystal's structure and ground state.", "Its cell's c ends 8% longer than in the measured structure from which it began, which is beyond the usual error."]}, "run_times": {"this_property": ["r²SCAN DFPT Γ-point phonons, permittivity and Born charges with their ground state (5 atoms, 150 k-points, 600-point k-mesh for the field's response in a reduced basis): 6.4 min on 4 vCPUs (Intel Xeon).", "r²SCAN single point with Berry-phase polarisation, 5 runs (5 atoms, 294 k-points): 35 to 52 s each on 4 vCPUs (Intel Xeon), summing to 3.7 min.", "Together these used 40 vCPU-minutes."]}}